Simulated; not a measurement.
{"formula": "Sr2NiCuGe4", "space_group": "Amm2", "property": "electric field gradients and quadrupole couplings", "method": {"name": "r²SCAN", "program": "our DFT code", "known_error": "In our tests on 74 crystals, 83 quadrupole couplings of various elements lay typically 10% from the measured ones, and within 25% four times in five, though small ones can be far off."}, "notes": ["The gradients are for atoms at rest. Vzz is the tensor's principal value of largest size. A coupling is the size of eQVzz/h, for the isotope's tabulated quadrupole moment Q (Stone, IAEA, INDC(NDS)-0833, 2021). A site's number counts its element's sites in the structure's order.", "The gradient at Ni is less sure than the known error says. In our repeats of gradients over 0.3 × 10²¹ V/m² that passed our other checks, our DFT code's and VASP's sizes differed by over a quarter at 17 of 48 sites of Ni and 12 of 44 of Ir, against 4% of all others."], "values": {"sites": {"Sr1": {"Vzz_1e21_V_per_m2": -1.91, "asymmetry": 0.78, "isotope": "87Sr", "quadrupole_coupling_size_MHz": 14.1, "highest_NQR_line_MHz": 2.22}, "Sr2": {"Vzz_1e21_V_per_m2": 2.08, "asymmetry": 0.61, "isotope": "87Sr", "quadrupole_coupling_size_MHz": 15.3, "highest_NQR_line_MHz": 2.47}, "Ni": {"Vzz_1e21_V_per_m2": 2.55, "asymmetry": 0.38, "isotope": "61Ni", "quadrupole_coupling_size_MHz": 10.0, "highest_NQR_line_MHz": 5.12}, "Cu": {"Vzz_1e21_V_per_m2": 2.13, "asymmetry": 0.07, "Vzz_axis": "along b", "isotope": "63Cu", "quadrupole_coupling_size_MHz": 11.4, "highest_NQR_line_MHz": 5.68}, "Ge1": {"Vzz_1e21_V_per_m2": -11.1, "asymmetry": 0.01, "isotope": "73Ge", "quadrupole_coupling_size_MHz": 52.8, "highest_NQR_line_MHz": 8.81}, "Ge2": {"Vzz_1e21_V_per_m2": 5.69, "asymmetry": 0.21, "isotope": "73Ge", "quadrupole_coupling_size_MHz": 27.0, "highest_NQR_line_MHz": 4.48}, "Ge3": {"Vzz_1e21_V_per_m2": 6.73, "asymmetry": 0.32, "isotope": "73Ge", "quadrupole_coupling_size_MHz": 31.9, "highest_NQR_line_MHz": 5.27}, "Ge4": {"Vzz_1e21_V_per_m2": 13.8, "asymmetry": 0.65, "isotope": "73Ge", "quadrupole_coupling_size_MHz": 65.2, "highest_NQR_line_MHz": 10.5}}}, "structure": {"cell": {"a": 4.166, "b": 4.44, "c": 17.479}, "sites": [["Sr", "2a", 0, 0, 0], ["Sr", "2b", 0.5, 0, 0.2157], ["Ni", "2a", 0, 0, 0.7903], ["Cu", "2b", 0.5, 0, 0.432], ["Ge", "2a", 0, 0, 0.3566], ["Ge", "2a", 0, 0, 0.6538], ["Ge", "2b", 0.5, 0, 0.5707], ["Ge", "2b", 0.5, 0, 0.856]], "relaxed_in": "r²SCAN", "starting_structure": "a calculated one from the Open Quantum Materials Database"}, "ground_state": {"method": "r²SCAN", "program": "our DFT code", "energy_above_hull_meV_per_atom": 27, "magnetic_order": "none"}, "notes_on_the_results": {"notes": ["By Löwdin's projections, Cu's d orbitals hold 9.68 electrons, and dxy + dx²−y² − (dxz + dyz)/2 − dz² is +0.01, with z along the axis of Vzz. These counts move charge from anions to cations, so they compare only between sites with like neighbours, and to about 0.03 electron. A positive imbalance makes Vzz more positive, but uneven p orbitals, which aren't counted, often outweigh it.", "At Sr1, Sr2, Ni, Ge1, Ge2, Ge3 and Ge4, a coarser mesh of k-points may change the gradient by up to a quarter, or by 0.04 × 10²¹ V/m² where it is small."]}, "run_times": {"this_property": ["Our DFT code, r²SCAN single point with electric field gradients, 2 runs (8 atoms): 26 s (1,152 k-points) and 29 s (2,560 k-points) on 16 vCPUs (AMD EPYC).", "Our DFT code, r²SCAN single point (8 atoms, 512 k-points): 37 s on 4 vCPUs (AMD EPYC).", "Together these used 17 vCPU-minutes."]}}